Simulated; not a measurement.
{"material": "amorphous SiO₂/largely crystalline HfO₂ with an oxide layer of 50% Mg and 50% V, at 3.6×10¹⁴ cations/cm²", "family": "thinner and thicker dipole layers between amorphous silica and largely crystalline hafnia", "design": {"dopant": "V", "codopant": "Mg", "share": 50, "cations": 4}, "added_cations_1e14_per_cm2": {"Mg": 1.81, "V": 1.81}, "method": "Learned potentials made this structure. NEP89 quenched the two films, and PET-MAD relaxed them, and then, with every mass set to 25 u, melted the middle of the stack at 5000 K, held it at 3200 K for 4.5 ps, cooled it to 1400 K in 9 ps and then to 100 K, and relaxed it. r²SCAN at 500 eV (PAW, Γ point, dipole correction) then relaxed it for up to 12 steps, towards 0.12 eV/Å. Atoms tagged 0 stayed where the potentials put them, and those tagged 2 moved as one body. The undoped stacks' and crystalline oxides' values were calculated beforehand in the DFT code, with the same PAW files. A threshold shift is the vacuum step of a blank, which is the same stack with a layer of HfO₂, less this stack's. The blank's layer has as many cations as this one. What HSE06 adds to the blank is taken from a blank with eight. No cell was tested for whether bonds still join the silica to the hafnia.", "check_against_measurements": "At this dose the method failed its check. With La, Al and Y, mean shifts from the blank were 0.165 V off, where predicting no shift gives 0.166, though the three came out in the measured order. From the stack with no layer, which wasn't the check's zero, they were 0.05 V off. The measured values were interpolated or scaled from other doses, and the other elements and quantities are unchecked at this one. Measured with Mg alone, in other stacks: −0.2 V (Ritzenthaler et al., ICICDT 2015) and −0.5 V (Sato et al., VLSI Symposium 2008), both at unknown doses. No measured shift was compared for V.", "limits": "There is no silicon channel, gate metal or fixed charge, and the layer was put at the interface by hand. The potentials have no explicit long-range electrostatics. PET-MAD's energies favour large dipoles more than r²SCAN's do, so it probably exaggerates differences between layers. The slab's free faces can set its gap. The melt's height is fixed by an assumed volume for each oxide, which the added thickness mostly repeats.", "note": "This is one small glass. Its step scatters from glass to glass by 0.6 to 1.2 V, depending on the layer, so only the mean of many is a prediction. A state's shares are as the DFT code divides it among the atoms, and another division would give other shares.", "zero_of_the_shifts": "The blank only adds HfO₂ to HfO₂, which should shift nothing, yet its vacuum step lies 0.21 ± 0.05 V from that of the stack with no layer, for an unknown cause. So the zero of these shifts is unsure by about that much, and those from the blank were mostly more negative than the measured ones. This layer's mean shift is negative from the blank and positive from the stack with no layer, so the calculation doesn't show which way it moves a threshold.", "threshold_shift_of_all_cells_V": {"mean": -0.188, "standard_error": 0.069, "cells": 125, "mean_from_the_stack_with_no_layer": 0.022}, "r2SCAN": {"vacuum_step_hafnia_less_silica_eV": -0.454, "slab_gap_eV": 2.076, "highest_filled_state_shares": {"O": 0.95, "Si": 0.0, "Hf": 0.05, "V": 0.0, "Mg": 0.0}, "lowest_empty_state_shares": {"O": 0.24, "Si": 0.01, "Hf": 0.01, "V": 0.74, "Mg": 0.01}, "threshold_shift_V": -0.86, "largest_force_left_eV_per_angstrom": 0.148, "dopants": {"Mg": {"effective_coordination_number": 3.39, "oxygen_bond_angstrom": 1.926, "share_of_its_oxygens_on_Si": 0.57, "share_of_its_oxygens_on_Hf": 0.57}, "V": {"effective_coordination_number": 4.15, "oxygen_bond_angstrom": 1.739, "share_of_its_oxygens_on_Si": 0.44, "share_of_its_oxygens_on_Hf": 0.33}}, "Si_O_Si_bridges": 42, "oxygens_on_one_Si": 12, "O_O_bonds": 0}, "structure_from_the_learned_potentials": {"cell_angstrom": [10.5, 10.5, 28.0], "elements": "O Si O Si O O O Si Si Si Si O O O O O O O Si O O O O O O O O Si Si O O O Si Si Si Si O O O O O Si O Si Si O O Si O O O Si Si Si O O Si O O O O O O O O O O Si Si O O Si O O O O Hf O Hf O Hf O O O O O O O Hf O O O O Hf O Hf Hf Hf Hf Hf O O O O O O O O Hf Hf O O O O O O O O Hf Hf O O Hf O Hf O O Hf O Hf O Hf O O Hf O Hf O Hf Hf O Hf O O V O O Mg O O O V Mg O O", "tags": "11100011011101111000110011011101001011001111000111100000000100000100000112211211111112122112122122112222121111211122211212222222211211212212112211111111111", "positions_angstrom": [[6.808, 5.549, 14.23], [2.862, 1.407, 12.517], [6.028, 2.424, 10.085], [8.991, 2.382, 6.597], [5.299, 9.043, 7.496], [9.316, 6.219, 5.511], [3.879, 1.901, 13.669], [6.878, 10.254, 13.4], [4.609, 7.704, 8.079], [0.435, 4.663, 10.731], [6.894, 2.335, 11.527], [1.865, 9.944, 10.149], [9.418, 9.768, 7.858], [8.382, 9.675, 13.451], [6.948, 5.535, 9.852], [10.407, 3.201, 11.17], [4.29, 5.08, 9.881], [3.86, 3.095, 8.384], [1.38, 1.75, 6.956], [6.755, 5.609, 5.504], [3.022, 1.722, 10.919], [4.911, 7.533, 9.725], [10.026, 8.776, 5.51], [5.055, 3.831, 6.245], [6.778, 3.811, 12.2], [8.186, 1.798, 10.603], [8.08, 2.36, 7.951], [5.493, 6.051, 10.253], [0.392, 5.673, 13.634], [9.712, 6.75, 13.741], [10.437, 7.407, 7.709], [6.648, 1.231, 12.674], [5.292, 5.45, 6.177], [2.692, 6.386, 6.528], [2.606, 0.784, 9.64], [8.342, 5.941, 9.137], [5.55, 6.209, 11.894], [9.679, 5.418, 9.94], [0.071, 2.704, 6.869], [8.96, 0.892, 5.892], [1.795, 4.408, 9.855], [10.434, 1.894, 12.11], [0.845, 5.501, 12.065], [0.57, 9.608, 11.062], [9.948, 10.167, 6.36], [8.339, 5.241, 7.696], [8.464, 3.611, 5.678], [7.278, 1.717, 9.223], [10.349, 0.527, 11.272], [0.91, 8.869, 12.434], [3.079, 10.281, 12.631], [4.161, 2.634, 6.862], [5.199, 0.071, 8.011], [8.218, 5.172, 6.077], [0.951, 0.298, 6.358], [2.693, 2.35, 6.19], [10.4, 7.28, 6.078], [2.547, 5.174, 7.621], [3.906, 0.121, 8.989], [10.192, 8.608, 10.162], [8.208, 7.57, 8.978], [5.4, 6.366, 7.544], [3.919, 6.022, 5.494], [6.625, 0.3, 8.719], [1.715, 1.569, 8.519], [1.368, 1.867, 12.92], [4.995, 1.237, 6.885], [9.597, 8.398, 8.708], [3.162, 4.442, 8.949], [3.12, 7.67, 7.422], [1.366, 6.71, 5.676], [5.957, 4.964, 13.015], [2.944, 2.981, 18.518], [1.778, 9.736, 22.502], [1.779, 6.238, 22.506], [2.201, 0.774, 17.548], [4.37, 4.455, 18.403], [1.776, 2.735, 22.502], [6.628, 6.024, 16.156], [10.44, 6.304, 18.849], [4.131, 1.234, 18.278], [0.293, 4.566, 16.922], [4.569, 1.701, 16.338], [5.388, 6.203, 18.886], [0.242, 1.788, 15.83], [4.183, 4.488, 20.493], [7.676, 7.69, 15.559], [9.433, 4.494, 20.491], [2.929, 7.987, 22.078], [4.905, 9.787, 18.419], [0.297, 9.55, 18.666], [9.436, 7.986, 20.493], [3.171, 7.821, 13.48], [2.925, 0.986, 22.075], [6.704, 0.989, 20.689], [7.002, 9.227, 16.633], [0.343, 9.736, 20.973], [5.594, 6.238, 20.977], [4.205, 7.791, 18.259], [9.459, 8.174, 18.309], [9.43, 0.992, 20.49], [1.458, 4.488, 20.688], [9.469, 9.74, 22.441], [9.467, 2.74, 22.442], [5.445, 7.676, 16.666], [9.471, 6.238, 22.448], [6.383, 10.424, 15.002], [3.017, 5.913, 17.945], [1.265, 9.677, 16.756], [9.459, 4.612, 18.403], [6.708, 4.489, 20.687], [2.911, 9.869, 15.232], [0.004, 2.863, 18.802], [10.395, 4.191, 14.134], [4.179, 0.987, 20.492], [7.03, 6.237, 22.505], [4.22, 9.739, 22.45], [8.994, 9.62, 16.473], [4.144, 3.359, 15.178], [8.175, 0.988, 22.074], [5.822, 9.285, 12.745], [4.22, 6.235, 22.446], [8.179, 7.987, 22.077], [1.463, 7.987, 20.686], [2.926, 4.485, 22.076], [7.027, 2.74, 22.504], [6.71, 7.986, 20.688], [5.59, 2.739, 20.976], [7.029, 9.736, 22.503], [9.374, 8.463, 14.656], [10.494, 7.599, 16.587], [5.591, 9.737, 20.977], [7.568, 8.644, 18.404], [7.935, 5.438, 17.497], [0.34, 2.738, 20.973], [4.548, 4.485, 13.582], [8.177, 4.488, 22.076], [1.454, 0.987, 20.686], [1.33, 2.694, 17.3], [0.342, 6.239, 20.977], [5.452, 2.711, 18.852], [1.462, 6.197, 16.65], [4.185, 7.993, 20.495], [4.217, 2.737, 22.445], [2.239, 9.154, 13.723], [1.557, 6.103, 14.691], [9.296, 1.921, 13.273], [4.652, 8.004, 12.237], [0.686, 9.342, 14.814], [2.488, 3.804, 15.985], [5.202, 4.56, 16.487], [9.675, 2.752, 14.807], [4.496, 0.383, 14.852], [8.344, 3.087, 15.627], [2.463, 8.194, 17.276]]}, "structure_after_r2SCAN": {"cell_angstrom": [10.5, 10.5, 28.0], "elements": "O Si O Si O O O Si Si Si Si O O O O O O O Si O O O O O O O O Si Si O O O Si Si Si Si O O O O O Si O Si Si O O Si O O O Si Si Si O O Si O O O O O O O O O O Si Si O O Si O O O O Hf O Hf O Hf O O O O O O O Hf O O O O Hf O Hf Hf Hf Hf Hf O O O O O O O O Hf Hf O O O O O O O O Hf Hf O O Hf O Hf O O Hf O Hf O Hf O O Hf O Hf O Hf Hf O Hf O O V O O Mg O O O V Mg O O", "tags": "11100011011101111000110011011101001011001111000111100000000100000100000112211211111112122112122122112222121111211122211212222222211211212212112211111111111", "positions_angstrom": [[6.606, 5.594, 14.23], [2.74, 1.474, 12.45], [5.989, 2.508, 9.967], [8.991, 2.382, 6.597], [5.299, 9.043, 7.496], [9.316, 6.219, 5.511], [3.736, 2.084, 13.538], [6.638, 10.282, 13.132], [4.609, 7.704, 8.079], [0.409, 4.661, 10.7], [6.766, 2.426, 11.449], [1.855, 9.961, 10.138], [9.418, 9.768, 7.858], [8.172, 9.809, 13.311], [6.939, 5.566, 9.857], [10.361, 3.179, 11.028], [4.299, 5.093, 9.864], [3.86, 3.095, 8.384], [1.38, 1.75, 6.956], [6.755, 5.609, 5.504], [2.965, 1.773, 10.868], [4.881, 7.552, 9.696], [10.026, 8.776, 5.51], [5.055, 3.831, 6.245], [6.67, 3.886, 12.154], [8.107, 1.854, 10.608], [8.08, 2.36, 7.951], [5.48, 6.1, 10.235], [0.124, 5.752, 13.58], [9.449, 6.854, 13.547], [10.437, 7.407, 7.709], [6.405, 1.31, 12.534], [5.292, 5.45, 6.177], [2.692, 6.386, 6.528], [2.606, 0.787, 9.623], [8.342, 5.941, 9.137], [5.497, 6.298, 11.866], [9.681, 5.432, 9.91], [0.071, 2.704, 6.869], [8.96, 0.892, 5.892], [1.802, 4.442, 9.872], [10.307, 1.882, 11.971], [0.718, 5.47, 12.075], [0.552, 9.608, 11.02], [9.948, 10.167, 6.36], [8.339, 5.241, 7.696], [8.464, 3.611, 5.678], [7.251, 1.735, 9.199], [10.242, 0.488, 11.173], [0.926, 8.878, 12.383], [3.01, 10.367, 12.658], [4.161, 2.634, 6.862], [5.199, 0.071, 8.011], [8.218, 5.172, 6.077], [0.951, 0.298, 6.358], [2.693, 2.35, 6.19], [10.4, 7.28, 6.078], [2.547, 5.174, 7.621], [3.906, 0.121, 8.989], [10.224, 8.557, 10.145], [8.208, 7.57, 8.978], [5.4, 6.366, 7.544], [3.919, 6.022, 5.494], [6.625, 0.3, 8.719], [1.715, 1.569, 8.519], [1.215, 1.851, 12.823], [4.995, 1.237, 6.885], [9.597, 8.398, 8.708], [3.162, 4.442, 8.949], [3.12, 7.67, 7.422], [1.366, 6.71, 5.676], [5.828, 5.035, 12.958], [2.663, 3.325, 18.277], [1.44, 10.078, 22.306], [1.441, 6.58, 22.31], [1.976, 1.064, 17.477], [4.07, 4.798, 18.237], [1.438, 3.077, 22.306], [6.295, 6.29, 16.068], [10.159, 6.62, 18.643], [3.887, 1.54, 18.105], [0.108, 4.832, 16.803], [4.439, 1.926, 16.191], [5.067, 6.552, 18.672], [-0.004, 1.766, 15.787], [3.845, 4.83, 20.297], [7.29, 7.917, 15.335], [9.094, 4.835, 20.295], [2.59, 8.328, 21.882], [4.682, 10.094, 18.219], [-0.09, 9.917, 18.466], [9.098, 8.327, 20.297], [3.13, 8.018, 13.755], [2.587, 1.328, 21.879], [6.366, 1.33, 20.493], [6.64, 9.456, 16.467], [0.004, 10.078, 20.777], [5.255, 6.579, 20.781], [3.827, 8.118, 18.036], [9.11, 8.457, 18.13], [9.091, 1.334, 20.294], [1.12, 4.83, 20.492], [9.131, 10.082, 22.245], [9.129, 3.082, 22.246], [5.023, 7.967, 16.443], [9.133, 6.579, 22.252], [5.999, 10.393, 14.68], [2.699, 6.249, 17.76], [0.838, 10.161, 16.613], [9.202, 4.881, 18.221], [6.37, 4.831, 20.491], [2.557, 10.28, 15.179], [-0.309, 3.143, 18.62], [10.08, 4.288, 14.12], [3.841, 1.329, 20.296], [6.692, 6.579, 22.309], [3.882, 10.08, 22.254], [8.616, 9.865, 16.349], [3.906, 3.549, 15.024], [7.836, 1.33, 21.878], [5.784, 9.29, 12.256], [3.882, 6.577, 22.25], [7.841, 8.329, 21.881], [1.125, 8.329, 20.49], [2.587, 4.827, 21.88], [6.688, 3.081, 22.308], [6.372, 8.328, 20.492], [5.251, 3.081, 20.78], [6.691, 10.078, 22.307], [9.077, 8.539, 14.527], [9.946, 7.743, 16.398], [5.253, 10.078, 20.781], [7.175, 8.533, 18.113], [7.62, 5.502, 17.268], [0.002, 3.08, 20.777], [4.359, 4.615, 13.394], [7.839, 4.83, 21.88], [1.116, 1.329, 20.49], [1.071, 2.962, 17.128], [0.004, 6.58, 20.781], [5.15, 3.063, 18.67], [1.084, 6.596, 16.581], [3.847, 8.335, 20.299], [3.878, 3.079, 22.249], [2.072, 9.294, 13.774], [1.237, 6.28, 14.646], [9.151, 1.961, 13.117], [4.501, 8.009, 12.347], [0.43, 9.397, 14.72], [2.133, 3.734, 15.584], [4.811, 4.874, 16.314], [9.461, 2.745, 14.673], [4.237, 0.608, 14.754], [8.07, 2.959, 15.406], [2.002, 8.556, 17.141]]}, "run_times": ["melt and quench of 2 cells with the learned potential PET-MAD, 64 runs (155 atoms): 1,816 to 5,618 s each on 4 vCPUs (AMD EPYC, Intel Xeon).", "r²SCAN relaxation, 128 runs (155 atoms): 90 to 798 s each on 16 vCPUs (AMD EPYC, Intel Xeon).", "HSE06 single point, 4 runs (155 atoms): 434 to 780 s each on 16 vCPUs (AMD EPYC)."]}